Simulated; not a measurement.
{"material": "amorphous Si₅Te₅₀S₄₅", "nominal_atomic_percent": {"S": 45.0, "Si": 5.0, "Te": 50.0}, "how_its_cells_were_made": "A learned potential (a NEP) cooled 6 melts of about 100 atoms (starting temperature 1200 K) at 0.7 K/ps, under 0.3 GPa, and another, PET-MAD, annealed them. VASP, in r²SCAN+rVV10 without spin, then relaxed each glass's atoms and volume at 0 K. The melts were cooled under a load, which was chosen to bring six trial glasses near their measured densities. So fast a quench leaves more disorder than a real glass has, and the composition may really crystallise or unmix.", "cell": "Number 2 of 6. One cell's values scatter about the glass's.", "atoms_in_the_cell": {"S": 45, "Si": 5, "Te": 50}, "structure": {"method": "A learned potential's quench, last relaxed in r²SCAN+rVV10 by our DFT code.", "cubic_cell_side_angstrom": 14.604, "positions_angstrom": {"S": [[10.28, 6.22, 14.07], [2.93, 6.33, 9.59], [7.89, 9.4, 11.03], [4.09, 1.61, 10.04], [7.08, 9.38, 4.11], [4.11, 1.74, 6.77], [3.75, 11.29, 10.23], [10.0, 6.42, 10.64], [5.0, 10.03, 13.09], [4.14, 7.87, 10.18], [9.97, 9.26, 2.17], [0.99, 6.19, 6.12], [1.6, 8.01, 3.12], [13.11, 7.27, 1.37], [11.5, 10.18, 5.41], [13.66, 0.78, 2.87], [13.2, 10.31, 2.46], [8.97, 3.45, 12.16], [13.15, 12.33, 2.36], [3.25, 6.41, 13.07], [10.2, 1.07, 0.01], [7.76, 13.34, 4.3], [13.28, 11.56, 12.02], [4.98, 3.55, 7.04], [2.5, 9.12, 4.56], [1.54, 11.16, 13.74], [13.2, 8.24, 8.02], [3.87, 9.77, 1.49], [6.5, 3.37, 8.46], [8.29, 2.66, 7.57], [11.91, 2.16, 0.02], [3.93, 12.79, 8.91], [7.18, 6.45, 12.26], [1.64, 11.02, 4.42], [1.74, 9.47, 7.77], [7.14, 11.14, 1.14], [7.34, 6.82, 8.6], [1.1, 13.27, 7.59], [6.89, 7.92, 0.88], [4.42, 12.9, 0.13], [11.14, 12.87, 2.39], [10.39, 5.21, 2.61], [4.79, 6.48, 3.98], [1.06, 1.24, 2.77], [9.65, 4.17, 7.81]], "Si": [[3.54, 11.02, 14.38], [8.07, 7.33, 10.53], [9.16, 5.57, 12.43], [7.88, 9.39, 2.12], [5.73, 9.66, 0.46]], "Te": [[14.6, 12.62, 9.82], [10.05, 12.23, 9.64], [0.6, 2.19, 14.56], [13.86, 13.1, 6.11], [6.52, 0.98, 9.98], [8.52, 4.13, 1.56], [6.71, 0.83, 14.25], [3.48, 12.61, 4.57], [7.11, 6.99, 4.55], [10.51, 13.15, 0.06], [4.47, 2.73, 2.76], [12.31, 0.26, 7.81], [2.27, 4.48, 5.02], [14.25, 7.01, 4.25], [1.47, 10.17, 9.92], [12.27, 4.85, 13.16], [6.66, 3.19, 12.99], [2.68, 13.97, 1.62], [0.9, 13.69, 14.08], [10.34, 9.87, 14.35], [6.13, 13.68, 11.95], [9.97, 4.72, 5.08], [4.89, 11.81, 6.82], [9.43, 13.08, 5.99], [1.1, 6.65, 14.27], [5.54, 8.41, 8.25], [10.67, 7.61, 5.09], [10.87, 0.94, 5.58], [9.09, 14.05, 11.52], [12.42, 2.86, 2.47], [8.69, 1.5, 2.44], [13.68, 9.96, 6.23], [3.11, 0.35, 11.83], [11.26, 2.57, 9.6], [3.33, 2.27, 13.88], [6.82, 2.61, 4.3], [13.89, 6.94, 12.18], [7.66, 10.64, 8.95], [3.35, 4.67, 11.42], [13.43, 4.32, 8.97], [10.89, 7.8, 7.81], [5.97, 0.16, 5.56], [13.13, 9.26, 0.19], [11.47, 10.26, 11.28], [4.65, 5.34, 1.86], [0.74, 2.25, 5.72], [12.69, 3.57, 5.43], [12.82, 0.87, 11.33], [0.93, 2.74, 8.47], [14.48, 3.03, 11.94]]}}, "density": {"method": "The volume that VASP's r²SCAN+rVV10 gave after the learned potential's quench.", "known_error": "It was about 4% under the measured density in 32 chalcogenide glasses and films.", "g_per_cm3": 4.25}, "thermal_conductivity": {"method": "Calculated by the harmonic theory of Allen and Feldman, in r²SCAN+rVV10 without spin, by our plane-wave PAW DFT code. That relaxed the cell's atoms again at its volume, to 0.003 eV/Å, and found its force constants by perturbation theory, at 300 eV and Γ. They were interpolated to 4×4×4 wavevectors, with the long-ranged forces of the Born charges. A mode's diffusivity sums its couplings to the others by the heat flux, and we gave that sum's delta function a Gaussian's standard deviation of 0.4 meV, which is four spacings of the lower half of the modes. The modes have Bose–Einstein statistics, and the structure is frozen at every temperature. Anharmonicity, the long free paths of sound waves, any electrons' heat and a film's interfaces are left out.", "known_error": "It usually reads low, and it failed its check on changes. For about 35 chalcogenide glasses and films at room temperature, it gave a median of about 0.75 of the measured value, and 0.6 to 1.15 for eight in ten. Most bulk selenides read about 0.7, as did Ge₂Sb₂Te₅, the best-measured film, while one laboratory's films and two Te-rich glasses mostly read high. It followed the changes among bulk Ge–Ga–Se glasses, but among like tellurides it did worse than assuming none. Other temperatures are unchecked, and many such glasses soften or crystallise below 600 K.", "at_300_k_w_per_m_k": 0.132, "along_x_y_and_z_at_300_k_w_per_m_k": [0.143, 0.13, 0.124], "by_temperature_w_per_m_k": {"100 K": 0.122, "150 K": 0.128, "200 K": 0.13, "250 K": 0.131, "300 K": 0.132, "400 K": 0.133, "500 K": 0.133, "600 K": 0.134}}, "dielectric_response": {"method": "Perturbation theory in r²SCAN+rVV10 by our DFT code, on one shifted k-point, with the ions' part from the harmonic modes at Γ. One soft mode can dominate that part in a cell.", "known_error": "These weren't checked against measurements, and defect levels in a quenched cell's gap can inflate them. In 99 chalcogenide cells the electronic constant was a median 6% above that of a method in VASP, and the static one 9%. In this cell, the program warned that the k-points may be too few for this response.", "electronic_dielectric_constant": 13.1, "static_dielectric_constant": 28.1, "mean_born_charges_e": {"S": -1.27, "Si": 2.68, "Te": 0.87}}, "run_times": ["r²SCAN+rVV10 relaxation, perturbation theory with a field and Allen–Feldman sums in our DFT code (100 atoms): 1,121 s on 16 vCPUs (AMD EPYC)."]}